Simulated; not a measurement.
{"formula": "Cs5NpO5", "space_group": "C2/m", "property": "electric field gradients and quadrupole couplings", "method": {"name": "r²SCAN+U (U = 1 eV on Np)", "program": "dft", "known_error": "In our tests on 74 crystals, none a known magnet or with a U, 83 quadrupole couplings lay typically 10% from the measured ones, but small ones can be far off, and in four salts with nearly degenerate d orbitals Fe's Mössbauer splittings were mostly 1.6 to 3 times too large."}, "notes": ["The gradients are for atoms at rest. Vzz is the tensor's principal value of largest size. A coupling is the size of eQVzz/h, for the isotope's tabulated quadrupole moment Q (Stone, IAEA, INDC(NDS)-0833, 2021). A site's number counts its element's sites in the structure's order.", "Spin–orbit coupling is left out, which can move the gradients at and beside Np. In our tests it moved some heavy elements' by next to nothing, and Bi's in Bi₂Se₃ by over half.", "The gradients are those of the magnetic state, whose order, uneven filling of the orbitals or slight distortion can give a site a gradient or an asymmetry that the structure's symmetry forbids. Where it makes a site's atoms differ, the largest is given. An NQR line leaves out the hyperfine field of that order, which would split it.", "The remaining notes are on the crystal's structure and ground state.", "The ground state's moments on neptunium are the spins alone, without the orbital moments that spin–orbit coupling brings. The real moments on neptunium, and their order, may be quite different, or they may vanish.", "r²SCAN+U can choose the wrong magnetic order, or give one to a crystal that really has none."], "caution": "Some of these results are doubtful; see the notes after them.", "values": {"sites": {"Cs1": {"Vzz_1e21_V_per_m2": -20.8, "asymmetry": 0.37, "isotope": "133Cs", "quadrupole_coupling_size_MHz": 1.72, "highest_NQR_line_MHz": 0.364}, "Cs2": {"Vzz_1e21_V_per_m2": 7.43, "asymmetry": 0.89, "isotope": "133Cs", "quadrupole_coupling_size_MHz": 0.616, "highest_NQR_line_MHz": 0.121}, "Cs3": {"Vzz_1e21_V_per_m2": 12.8, "asymmetry": 0.21, "isotope": "133Cs", "quadrupole_coupling_size_MHz": 1.06, "highest_NQR_line_MHz": 0.226}, "Np": {"Vzz_1e21_V_per_m2": null}, "O1": {"Vzz_1e21_V_per_m2": 3.13, "asymmetry": 0.09, "Vzz_axis": "along b (towards a neighbouring Np)", "isotope": "17O", "quadrupole_coupling_size_MHz": 1.94, "highest_NQR_line_MHz": 0.581}, "O2": {"Vzz_1e21_V_per_m2": 2.8, "asymmetry": 0.85, "Vzz_axis": "along c (towards a neighbouring Np)", "isotope": "17O", "quadrupole_coupling_size_MHz": 1.74, "highest_NQR_line_MHz": 0.471}, "O3": {"Vzz_1e21_V_per_m2": 3.01, "asymmetry": 0.8, "Vzz_axis": "towards a neighbouring Np", "isotope": "17O", "quadrupole_coupling_size_MHz": 1.87, "highest_NQR_line_MHz": 0.51}}}, "structure": {"cell": {"a": 15.311, "b": 4.508, "c": 10.156, "beta": 101.19}, "sites": [["Cs", "2a", 0, 0, 0], ["Cs", "4i", 0.3456, 0, 0.6437], ["Cs", "4i", 0.3649, 0, 0.2512], ["Np", "2c", 0, 0, 0.5], ["O", "2d", 0, 0.5, 0.5], ["O", "4i", -0.0061, 0, 0.6984], ["O", "4i", 0.1335, 0, 0.5487]], "relaxed_in": "r²SCAN+U (U = 1 eV on Np)", "starting_structure": "a guess, made by putting other elements into another crystal's structure, and relaxing or resizing it with learned potentials"}, "ground_state": {"method": "r²SCAN+U", "program": "dft", "energy_above_hull_meV_per_atom": 10, "magnetic_order": "antiferromagnetic"}, "notes_on_the_results": {"notes": ["In 10²¹ V/m², Vzz comes out as −4.11 (asymmetry 0.56) at Np. That isn't given as a value, since the f shell may be partly filled, and this calculation can't be relied on for which of its orbitals are filled.", "By Löwdin's projections, O1's p orbital along the axis of Vzz holds 1.52 electrons, and the two across it 1.64 each on average; O2's p orbital along the axis of Vzz holds 1.52 electrons, and the two across it 1.63 each on average; O3's p orbital along the axis of Vzz holds 1.51 electrons, and the two across it 1.62 each on average. These counts move charge from anions to cations, so they compare only between sites with like neighbours, and to about 0.03 electron. In our tests an imbalance of under 0.2 electron followed the gradient poorly.", "At Cs1, Cs2 and Cs3, a coarser mesh of k-points may change the gradient by up to a quarter, or by 0.04 × 10²¹ V/m² where it is small.", "Where the asymmetry is near 1, Vzz's sign and axis say little.", "The remaining notes are on the crystal's structure and ground state.", "The electrons with a U may settle in several states, and this is the lowest that a search found in this cell.", "The crystal comes out as a metal with its U, which suits insulators: a U favours moments, and an order of charges or orbitals that would open a gap can be missed."]}, "run_times": {"this_property": ["r²SCAN+U single point with electric field gradients, 2 runs (22 atoms, spin-polarised): 6.3 min (144 k-points) and 8.0 min (315 k-points) on 16 vCPUs (Intel Xeon).", "r²SCAN+U single point (22 atoms, 144 k-points, spin-polarised): 6.8 min on 16 vCPUs (Intel Xeon).", "Together these used 5.6 vCPU-hours."]}}